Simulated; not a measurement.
{"film": "organosilicate glass (SiCOH) with one methyl group to three Si", "guest": "Ge", "method": "Plane-wave PAW DFT in our DFT code, at Γ, in fixed periodic cells with one added atom of the guest. Many starts were proposed by a learned potential, and r²SCAN found every structure here, with a cutoff of 330 eV, coarse grids and a held total spin. Energies are single points at those structures, with a free spin and the program's search for lower electronic states, in r²SCAN, r²SCAN+rVV10 and PBEsol at 570 eV, and in HSE06 and DD-PBE0 at 510 eV. (The cutoffs are smooth, and the program's warnings quote their upper ends, 10% higher.) Another method may prefer another site, spin or path than r²SCAN's. DD-PBE0 is PBE0 with 1/ε∞ of exact exchange, here 0.48. A full shell with a wide gap was tested for a magnetic state only in r²SCAN. There is no spin–orbit coupling, and no thermal or zero-point term. A cell's highest filled and lowest empty Kohn–Sham levels are given where they lie at the guest, shifted for its images, which can put them outside the gap.", "cells": "The film is modelled by 5 periodic cells, with no surface, which were chosen from 12 for a low energy and a wide gap. Each was built from chosen groups, with no dangling bond, by Wooten, Winer and Weaire's bond switching on our own rough springs, at a chosen 1.72 g/cm³, so its chemistry is assumed, and a deposited film has more defects. The learned potential PET-MAD-S 1.6 then relaxed each, with or without a brief anneal, and kept whichever of 60 or more local disturbances lowered it, and r²SCAN+rVV10 relaxed it to zero stress. This record uses 3 of them.", "check_against_measurements": "We found no measured energy of solution or charge level to check these against. Ten ions' bonds in silica, two silicate glasses and As₂Se₃ were a mean of 3.7% from those in X-ray absorption, and mostly too long, which missed our mark of 3%. The measured ions have compensating charges nearby, which these lack, and six are in a glass of another composition.", "known_errors": "Cells scatter by a median 0.14 eV, and in 10 trials another seed's first search moved the stablest energy by a mean of 0.15 eV (each about 6% of a typical one), and at worst by 0.65 eV. In cells four times as large, 9 energies at charge +1 moved by a mean of 0.02 eV (about 1%), 16 at +2 by 0.10 eV (2%), and 10 at higher charges by 0.25 eV (5%), and at worst by 0.53 eV. About a tenth of charged sites have a potential that is centred away from the guest, and can be further off. VASP's r²SCAN, at the same structures, differed from 21 energies of solution by a mean of 0.04 eV (1.5%). A search twice as hard found a site over 0.1 eV lower for 16 of 81 charges, and ended that much higher for 3. Real films have rarer and deeper sites, and other defects, than a few small cells do, and their density may differ.", "film_alone": {"atoms_in_a_cell": {"Si": 30, "C": 10, "O": 55, "H": 30}, "density_g_per_cm3": 1.79, "r²SCAN_permittivity_at_Γ_as_a_median_of_three_cells": {"static": 3.27, "optical": 2.07}, "gap_at_Γ_eV": {"r²SCAN": 6.36, "r²SCAN+rVV10": 6.22, "PBEsol": 5.68, "HSE06": 7.25, "DD-PBE0": 10.12}}, "definitions": "An energy of solution is that of moving one atom from its own crystal (diamond-type Ge, relaxed in each semilocal method on a dense mesh), or from the vacuum, to the lowest site found in a cell. Any electrons go to or from the middle of that method's gap. A real contact sets another Fermi level, and each eV higher adds the charge × 1 eV, so a negative energy needn't mean that the metal dissolves. A charge is the whole cell's, and needn't be the guest's oxidation state. Its images are corrected by Kumagai and Oba's scheme. Charges from 0 to +2 were tried. A learned potential relaxed over 100 starts in a cell, in its voids and its bonds, and at each charge r²SCAN relaxed the lowest few and some others. The guest replaces no atom, so a slow reaction with the film could end lower. A charge has values only if r²SCAN leaves no loose electron, hole or spin in the film in at least half of the cells, though the film's own bonds may take up or give a pair of electrons. A level under 0 or over the gap lies in a band. Two of the film's atoms count as bonded up to 0.33 Å over their covalent radii's sum, unless both are Si, Ge, B or P and they share two or more N, O or C neighbours. A bond is listed as broken or made only if their distance also changes by over 0.5 Å, and a metal's contacts with metals, Si or Ge aren't listed.", "stablest_charge_at_mid-gap": {"r²SCAN": "0", "r²SCAN+rVV10": "0", "PBEsol": "0", "HSE06": "0", "DD-PBE0": "0"}, "its_mean_energy_of_solution_eV": {"from_its_crystal": {"r²SCAN": 2.07, "r²SCAN+rVV10": 2.01, "PBEsol": 2.06}, "from_the_free_atom": {"r²SCAN": -1.8, "r²SCAN+rVV10": -2.05, "PBEsol": -2.09, "HSE06": -1.56, "DD-PBE0": -1.55}}, "references'_moments_μB": {"the_free_atom": 2.0}, "mean_charge_levels_over_the_valence_edge_eV": {"r²SCAN": {"+2/+1": 1.83, "+1/0": 2.0}, "r²SCAN+rVV10": {"+2/+1": 1.84, "+1/0": 2.03}, "PBEsol": {"+2/0": 1.82}, "HSE06": {"+2/+1": 2.61, "+1/0": 2.75}, "DD-PBE0": {"+2/+1": 4.22, "+1/0": 4.41}}, "methods_agree_on": {"the_stablest_charge": true, "the_sign_from_its_crystal": true, "the_sign_from_the_free_atom": true}, "by_charge": {"0": {"mean_from_its_crystal_eV": {"r²SCAN": 2.07, "r²SCAN+rVV10": 2.01, "PBEsol": 2.06}, "mean_from_the_free_atom_eV": {"r²SCAN": -1.8, "r²SCAN+rVV10": -2.05, "PBEsol": -2.09, "HSE06": -1.56, "DD-PBE0": -1.55}, "r²SCAN_lowest_sites": {"cell 1": {"from_its_crystal_eV": 2.37, "film's_bonds_changed": {"broken": {"C–H": 1}}, "neighbours_Å": "H 1.59, C 2.04, O 2.30", "guest's_Bader_charge_e": 0.86, "cell's_moment_μB": 0, "highest_filled_level": {"over_the_film's_valence_edge_eV": 2.43, "share_on_the_guest": 0.53}, "lowest_empty_level": {"over_the_film's_valence_edge_eV": 5.92, "share_on_the_guest": 0.5}, "atoms_within_3.6_Å_of_the_guest_xyz": "H 1.03 0.75 -0.96; C 1.37 -1.35 0.68; O -0.50 -1.33 -1.81; H 1.82 -0.87 1.55; H 0.83 -2.22 1.04; H -0.14 -1.21 2.76; Si 2.66 -1.83 -0.52; O 2.13 -1.60 -2.05; Si -2.00 -2.02 -1.85; Si 0.77 -1.65 -2.90; O -3.08 -1.18 -0.98"}, "cell 2": {"from_its_crystal_eV": 1.46, "film's_bonds_changed": {"broken": {"C–H": 2}}, "neighbours_Å": "H 1.53, H 1.53, C 1.96, C 1.97", "guest's_Bader_charge_e": 1.46, "cell's_moment_μB": 0, "highest_filled_level": {"over_the_film's_valence_edge_eV": 0.26, "share_on_the_guest": 0.08}, "atoms_within_3.6_Å_of_the_guest_xyz": "H -0.81 -1.29 0.06; H -0.88 1.17 0.42; C 0.62 0.37 -1.82; C 1.55 -0.11 1.21; H 1.27 -0.46 -2.13; H 1.21 0.19 2.21; H 1.87 -1.15 1.27; H -0.24 0.41 -2.49; H -1.97 0.40 2.24; Si 1.56 1.95 -1.82; Si 2.97 0.95 0.68; O 2.52 1.98 -0.50; H -3.31 0.10 0.22"}, "cell 3": {"from_its_crystal_eV": 2.39, "film's_bonds_changed": {"broken": {"C–H": 1}}, "neighbours_Å": "H 1.58, C 2.04", "guest's_Bader_charge_e": 0.87, "cell's_moment_μB": 0, "highest_filled_level": {"over_the_film's_valence_edge_eV": 2.4, "share_on_the_guest": 0.51}, "lowest_empty_level": {"over_the_film's_valence_edge_eV": 5.86, "share_on_the_guest": 0.52}, "atoms_within_3.6_Å_of_the_guest_xyz": "H 0.01 -0.19 -1.57; C -0.32 2.01 -0.12; H 0.42 2.44 0.55; H -0.08 2.33 -1.13; O -2.46 -0.80 -0.29; H 0.72 0.97 2.52; O 2.76 -0.07 -0.56; O -1.19 -3.00 -0.67; Si -1.95 2.63 0.43; Si -2.41 -2.37 0.15; H 1.17 -2.07 -2.41"}}}, "+1": {"mean_from_its_crystal_eV": {"r²SCAN": 3.25, "r²SCAN+rVV10": 3.09, "PBEsol": 3.17}, "mean_from_the_free_atom_eV": {"r²SCAN": -0.63, "r²SCAN+rVV10": -0.97, "PBEsol": -0.98, "HSE06": -0.69, "DD-PBE0": -0.89}, "r²SCAN_lowest_sites": {"cell 1": {"from_its_crystal_eV": 3.18, "charge_correction_in_that_eV": 0.45, "film's_bonds_changed": "none", "neighbours_Å": "O 2.12, O 2.19", "guest's_Bader_charge_e": 0.78, "cell's_moment_μB": 1.0, "guest's_Hirshfeld_moment_μB": 0.71, "highest_filled_level": {"over_the_film's_valence_edge_eV": 1.9, "share_on_the_guest": 0.68}, "lowest_empty_level": {"over_the_film's_valence_edge_eV": 3.86, "share_on_the_guest": 0.63}, "atoms_within_3.6_Å_of_the_guest_xyz": "O -0.43 0.95 -1.85; O 2.06 -0.63 -0.43; O 1.42 -0.46 2.59; O 0.33 -1.35 -2.71; O 2.27 1.82 -1.03; H -1.54 -2.30 1.43; H -1.66 2.62 0.53; Si 3.11 0.66 -0.33; Si -0.47 -0.06 -3.19; Si -0.94 2.58 -1.83; Si 2.40 -2.27 -0.30; O 0.31 1.92 2.75; H -3.25 0.06 0.97; O 1.23 -3.08 -1.03; Si 0.40 0.47 3.47; C -2.11 2.81 -0.45; O -1.03 -0.28 3.42"}, "cell 2": {"from_its_crystal_eV": 3.27, "charge_correction_in_that_eV": 0.45, "film's_bonds_changed": "none", "neighbours_Å": "O 2.18, O 2.23", "guest's_Bader_charge_e": 0.78, "cell's_moment_μB": 1.0, "guest's_Hirshfeld_moment_μB": 0.77, "highest_filled_level": {"over_the_film's_valence_edge_eV": 1.74, "share_on_the_guest": 0.75}, "lowest_empty_level": {"over_the_film's_valence_edge_eV": 3.6, "share_on_the_guest": 0.62}, "atoms_within_3.6_Å_of_the_guest_xyz": "O -0.16 0.62 2.08; O 1.38 1.41 -1.04; O 1.47 -0.60 -2.76; O 1.73 -1.12 2.50; Si 2.29 0.69 -2.29; Si -1.54 1.49 2.53; Si 1.06 0.16 3.19; O 0.04 3.42 0.07; O -1.95 2.50 1.36; Si 1.34 3.09 -0.78; H -2.72 -1.96 -1.16"}, "cell 3": {"from_its_crystal_eV": 3.31, "charge_correction_in_that_eV": 0.49, "film's_bonds_changed": "none", "neighbours_Å": "O 2.12, O 2.20", "guest's_Bader_charge_e": 0.77, "cell's_moment_μB": 1.0, "guest's_Hirshfeld_moment_μB": 0.78, "highest_filled_level": {"over_the_film's_valence_edge_eV": 1.83, "share_on_the_guest": 0.75}, "lowest_empty_level": {"over_the_film's_valence_edge_eV": 3.89, "share_on_the_guest": 0.7}, "atoms_within_3.6_Å_of_the_guest_xyz": "O 0.67 0.06 -2.01; O -1.27 -1.75 -0.42; H 1.50 0.77 2.61; H 2.36 -0.67 2.03; Si -2.53 -1.33 -1.44; Si -0.82 -3.13 0.44; Si 2.12 0.87 -2.33; O 2.20 2.08 -1.26; O -1.79 -0.75 -2.73; Si -0.30 -0.54 -3.30; O -0.88 -2.64 1.99; O -3.38 -0.19 -0.72; O 0.73 -3.41 0.01"}}}, "+2": {"mean_from_its_crystal_eV": {"r²SCAN": 4.61, "r²SCAN+rVV10": 4.37, "PBEsol": 4.1}, "mean_from_the_free_atom_eV": {"r²SCAN": 0.73, "r²SCAN+rVV10": 0.31, "PBEsol": -0.05, "HSE06": 0.33, "DD-PBE0": -0.05}, "r²SCAN_lowest_sites": {"cell 1": {"from_its_crystal_eV": 4.42, "charge_correction_in_that_eV": 1.82, "film's_bonds_changed": "none", "neighbours_Å": "O 2.09, O 2.10, O 2.16, O 2.19", "guest's_Bader_charge_e": 1.44, "cell's_moment_μB": 0, "lowest_empty_level": {"over_the_film's_valence_edge_eV": 2.85, "share_on_the_guest": 0.54}, "atoms_within_3.6_Å_of_the_guest_xyz": "O -0.87 1.05 -1.58; O -0.08 -1.20 -1.72; O 1.98 -0.84 0.06; O 1.58 1.44 -0.48; Si -0.77 -0.11 -2.78; Si 2.89 0.53 -0.03; H -1.32 -2.18 1.71; O 1.25 -0.56 2.97; Si 2.28 -2.47 0.24; Si -1.27 2.71 -1.67; Si 1.37 3.12 -0.40; O 1.12 -3.19 -0.60; Si 0.13 -2.91 -1.86; H -3.24 0.16 1.32; O 0.10 1.78 3.07; H -2.02 2.90 0.64"}, "cell 2": {"from_its_crystal_eV": 4.63, "charge_correction_in_that_eV": 1.84, "film's_bonds_changed": "none", "neighbours_Å": "O 2.10, O 2.15, O 2.19, O 2.29", "guest's_Bader_charge_e": 1.44, "cell's_moment_μB": 0, "lowest_empty_level": {"over_the_film's_valence_edge_eV": 2.62, "share_on_the_guest": 0.57}, "atoms_within_3.6_Å_of_the_guest_xyz": "O 1.19 -1.72 -0.24; O -1.28 -0.83 -1.52; O 1.71 0.39 -1.31; O -1.62 -1.34 0.89; O 0.40 1.10 2.49; Si -2.56 -1.25 -0.48; Si 2.55 -1.02 -0.99; O -1.33 2.63 1.27; Si 1.31 1.41 -2.59; O -0.06 0.78 -3.16; Si -0.90 -0.60 -3.16; Si -1.10 -2.27 2.21; Si 0.91 -3.34 0.21; Si -0.10 2.65 2.30; O -0.47 -1.23 3.28; O -3.53 0.03 -0.41; O 0.10 -3.19 1.60"}, "cell 3": {"from_its_crystal_eV": 4.76, "charge_correction_in_that_eV": 1.82, "film's_bonds_changed": "none", "neighbours_Å": "O 2.01, O 2.10, O 2.19", "guest's_Bader_charge_e": 1.43, "cell's_moment_μB": 0, "lowest_empty_level": {"over_the_film's_valence_edge_eV": 2.83, "share_on_the_guest": 0.52}, "atoms_within_3.6_Å_of_the_guest_xyz": "O 0.92 1.61 0.78; O 1.84 -0.60 -0.82; O 0.28 -1.32 1.73; O -0.79 2.28 -0.90; O 0.08 -2.13 -1.90; H -2.57 0.11 1.31; Si 1.33 -1.23 -2.32; O -1.39 -2.66 0.17; Si 0.16 3.01 0.16; O -2.42 -1.18 -1.68; Si -0.35 -2.86 1.37; Si 2.17 1.38 1.90; O 0.80 0.05 -3.13; Si -1.47 -2.48 -1.47; O 1.48 0.53 3.07; Si 3.41 -0.59 -0.11; O 3.25 0.54 1.06; Si 0.63 -0.82 3.31"}}}}, "doubts": ["The cells are too small for a higher charge, which may be stabler.", "Some of these results are doubtful; see the notes after them."], "notes_on_the_results": {"doubts": ["No lower charge than the stablest was tried."]}, "run_times": ["the guest's starting places, by geometry alone, 3 runs: 37 to 39 s each on 4 vCPUs (Intel Xeon).", "relaxations with a learned potential, and not DFT, 18 runs (126 atoms): 6 to 36 s each on one shared H100.", "relaxations at each charge, in r²SCAN at the searches' cutoff, in our DFT code, 3 runs (126 atoms): 1,948 to 3,383 s each on 8 vCPUs (AMD EPYC 9755, Intel Xeon).", "single points in r²SCAN, then r²SCAN+rVV10, then PBEsol, with the search for lower states, in our DFT code, 12 runs (125 to 126 atoms): 50 to 760 s each on 8 vCPUs (AMD EPYC, AMD EPYC 9755, Intel Xeon).", "single points in HSE06, then DD-PBE0, with the search for lower states, in our DFT code, 3 runs (125 atoms): 14 to 23 s each on one H200.", "single points in HSE06, then DD-PBE0, with the search for lower states, in our DFT code, 9 runs (126 atoms): 17 to 38 s each on one H100.", "relaxations of the film with the guest taken out, in r²SCAN at the searches' cutoff, in our DFT code, 3 runs (125 atoms): 269 to 344 s each on 4 vCPUs (AMD EPYC 9755, Intel Xeon).", "relaxations at each charge, in r²SCAN at the searches' cutoff, in our DFT code, 2 runs (126 atoms): 424 to 620 s each on 4 vCPUs (Intel Xeon).", "the free atom in r²SCAN, in our DFT code (1 atoms): 193 s on 8 vCPUs (AMD EPYC).", "the free atom in r²SCAN+rVV10, in our DFT code (1 atoms): 156 s on 8 vCPUs (AMD EPYC).", "the free atom in PBEsol, in our DFT code (1 atoms): 48 s on 8 vCPUs (AMD EPYC).", "the free atom in HSE06, in our DFT code (1 atoms): 116 s on 8 vCPUs (AMD EPYC).", "the free atom in DD-PBE0, in our DFT code (1 atoms): 343 s on 8 vCPUs (Intel Xeon).", "the guest's own crystal, relaxed in r²SCAN, in our DFT code (2 atoms): 9 s on 8 vCPUs (AMD EPYC).", "the guest's own crystal, relaxed in r²SCAN+rVV10, in our DFT code (2 atoms): 16 s on 8 vCPUs (AMD EPYC).", "the guest's own crystal, relaxed in PBEsol, in our DFT code (2 atoms): 8 s on 8 vCPUs (AMD EPYC)."]}